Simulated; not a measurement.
{"formula": "NbO(PO4)", "space_group": "Pna2_1", "property": "piezoelectric response", "method": {"name": "r²SCAN, from the Berry phases and stresses of strained cells, the Born charges and the vibrations at Γ, at 0 K", "program": "dft", "known_error": "In our tests of r²SCAN on three crystals like wurtzite, d₃₃ was 2 to 20% from the measured one, and a soft crystal's coefficients, or those whose electrons' and atoms' parts largely cancel, can be much further off."}, "notes": ["The coefficients are the independent ones of one domain, in Voigt's notation, with x along a and y in the plane of a and b. e is for a held strain, and d for a free crystal. Both change sign in the inverted crystal.", "The remaining notes are on the crystal's structure and ground state.", "The gap in r²SCAN is typically 20 to 30% too narrow, by our tests."], "values": {"largest_longitudinal_e_C_per_m2": 0.16, "largest_longitudinal_d_pC_per_N": 1.7, "largest_shear_d_pC_per_N": 3.8, "size_of_hydrostatic_d_pC_per_N": 2.5, "largest_longitudinal_g_mV_m_per_N": 3.9, "largest_thickness_coupling_k2_percent": 0.0, "largest_shear_thickness_coupling_k2_percent": 0.2, "largest_clamped_film_e31f_C_per_m2": 0.42, "largest_harvesting_figure_GPa": 0.36, "e_C_per_m2": {"e15": 0.0, "e24": -0.05, "e31": 0.29, "e32": 0.41, "e33": -0.16}, "d_pC_per_N": {"d15": 0.0, "d24": -0.6, "d31": 0.8, "d32": 3.4, "d33": -1.7}, "elastic_constants_GPa": {"C11": 202, "C12": 43.7, "C13": 14.8, "C22": 113, "C23": 3.7, "C33": 105, "C44": 80.5, "C55": 46.0, "C66": 35.9}}, "structure": {"cell": {"a": 11.329, "b": 6.703, "c": 5.35}, "sites": [["Nb", "4a", 0.0624, 0.1676, 0], ["P", "4a", 0.154, 0.4716, 0.4895], ["O", "4a", 0.005, 0.017, 0.2723], ["O", "4a", 0.082, 0.6652, 0.5008], ["O", "4a", 0.1221, 0.3363, 0.7078], ["O", "4a", 0.1329, 0.3696, 0.2394], ["O", "4a", 0.2147, 0.0272, 0.0063]], "relaxed_in": "r²SCAN", "starting_structure": "a calculated one from the Materials Project"}, "ground_state": {"method": "r²SCAN", "program": "dft", "energy_above_hull_meV_per_atom": 0, "magnetic_order": "none"}, "notes_on_the_results": {"notes": ["The longitudinal e is largest in size along c, at −0.16 C/m². Of that, 0.00 comes from the electrons with the atoms held, and −0.16 from the atoms' shifts, to which the vibration at 79 cm⁻¹ (91% O, by kinetic energy) gives −1.28.", "A plate's most nearly longitudinal thickness vibration has a coupling k² of under 0.1%, however the plate is cut. A shear thickness vibration's k² is up to 0.2%, with the normal along (x, y, z) = (0.00, 0.70, 0.71). Its motion is along (x, y, z) = (0.00, −0.69, 0.72), with an e of 0.20 C/m² in size and a stiffness at zero field of 52.6 GPa. The static permittivity along that normal is 36.0.", "In a film that its substrate holds in the plane, the transverse coefficient e₃₁,f, which is the charge on its faces for a stretch in the plane, is up to 0.42 C/m² in size, with the film's normal along c. With that normal, e₃₁,f is +0.42 C/m² for a stretch along (x, y, z) = (0.00, 1.00, 0.00), against +0.31 for one across that. Of the +0.42, +0.01 comes from the electrons with the atoms held, and +0.41 from the atoms' shifts, to which the vibration at 150 cm⁻¹ (55% O and 43% Nb, by kinetic energy) gives +1.56. The harvesting figure e₃₁,f²/ε is up to 0.36 GPa, with the normal along c, where the film's relative permittivity is 53.6.", "In size, the largest longitudinal d is 1.7 pC/N, along c. The largest voltage coefficient g of a plate with electrodes on its faces, which is d over the free crystal's permittivity, both along its normal, is 3.9 mV m/N, along (x, y, z) = (0.00, 0.93, 0.37). The largest shear coefficient of any cut is 3.8 pC/N in size, with the field along (x, y, z) = (0.00, 0.60, 0.80), and the shear in a plane that contains the field. The hydrostatic coefficient, which is the polarisation that an equal pressure on all sides gives, is 2.5 pC/N in size. For a field along the polar axis, in whichever sense gives the larger result, the least of the three principal strain coefficients is −1.7 pC/N."]}, "run_times": {"this_property": ["r²SCAN DFPT Γ-point phonons, permittivity and Born charges with their ground state (28 atoms, 40 k-points, further k-points of its own for the field's response): 1.8 min on 16 vCPUs (AMD EPYC).", "r²SCAN single point with Berry-phase polarisation (28 atoms, 60 k-points): 25 s on 4 vCPUs (AMD EPYC).", "r²SCAN single point with Berry-phase polarisation, 6 runs (28 atoms, 60 k-points): 12 to 14 s each on 16 vCPUs (AMD EPYC), summing to 76 s.", "Together these used 51 vCPU-minutes."]}}